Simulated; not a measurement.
{"formula": "AcPdTeO6", "space_group": "P-31c", "property": "magnetic ground state among collinear orders", "method": {"name": "r²SCAN", "program": "dft", "known_error": "On insulators without a U in our tests, it told rightly whether a magnet has a net moment or is an antiferromagnet in 124 of 135, missed measured ordered moments by 0.4 μB on average, and gave an order to 9 of 22 that really have none."}, "notes": ["The moments are spins alone, and a site's is that within a sphere whose radius is about 0.4 of its atom's shortest bond.", "The values with spin–orbit coupling rest on a further run, with no atom moved and the spins started along c. All the others leave it out.", "The nearest spins form triangles, whose three spins can't all be opposed. So a non-collinear order, which this search leaves out, may be lower."], "caution": "Some of these results are doubtful; see the notes after them.", "values": {"magnetic_order": "antiferromagnetic", "kind_of_order_is_decided_in_this_method": true, "net_moment_μB_per_formula_unit": 0.0, "site_moments_μB": {"Pd": [0.56, -0.56], "O": [0.08, -0.08, 0.02, -0.02]}, "with_spin_orbit": {"sizes_of_spin_moments_μB": {"Pd": 0.56}}, "without_it_on_the_same_k_points": {"sizes_of_spin_moments_μB": {"Pd": 0.56}}, "list_of_orders_from_another_structure_or_filling": [{"order": "the ground state's order (spins opposed in none of the Pd–Pd pairs at 5.27 Å, all at 5.37 Å and none at 6.13 Å)", "energy_meV_per_magnetic_atom": -2.5}, {"order": "spins opposed in none of the Pd–Pd pairs at 5.27 Å, all at 5.37 Å and all at 6.13 Å", "energy_meV_per_magnetic_atom": -2.4}, {"order": "spins opposed in all of the Pd–Pd pairs at 5.27 Å, half at 5.37 Å and half at 6.13 Å", "energy_meV_per_magnetic_atom": -1.3}, {"order": "spins opposed in all of the Pd–Pd pairs at 5.27 Å, half at 5.37 Å and all at 6.13 Å", "energy_meV_per_magnetic_atom": -0.9}, {"order": "parallel spins", "energy_meV_per_magnetic_atom": 0}]}, "structure": {"cell": {"a": 5.339, "c": 10.706}, "sites": [["Pd", "2c", "1/3", "2/3", 0.25], ["Ac", "2b", 0, 0, 0], ["Te", "2d", "2/3", "1/3", 0.25], ["O", "12i", 0.024, 0.3824, 0.6468]], "relaxed_in": "r²SCAN", "starting_structure": "a calculated one from the Alexandria database"}, "ground_state": {"method": "r²SCAN", "program": "dft", "energy_above_hull_meV_per_atom": 13}, "notes_on_the_results": {"notes": ["By their coarse meshes of k-points, the list's energies can be several meV off.", "The runs in the list of orders had another structure, spin state or filling of the orbitals than the ground state, so their energies don't measure the coupling of its spins.", "Spins are opposed in 2/3 of the Pd–Pd pairs at 5.34 Å and in 1/3 at 6.18 Å. The spins form (100) layers 1.5 to 3.1 Å apart, two up and two down.", "This is the lowest state found from 15 collinear starts. The list's distances and energies, per Pd, are from rougher runs with fewer k-points, on one structure close to the final one. With the two compared states relaxed and with the full k-points, this state lies 2.5 meV per Pd below parallel spins. The list leaves out further states, from −0.9 up.", "Parallel spins gain 155 meV per Pd on leaving the crystal's symmetry, under which the electrons share a degenerate level's orbitals equally. That comes from filling some of those orbitals rather than others, together with the distortion, and mostly from the filling if the atoms hardly move. The comparison of the orders allows for it.", "A distortion to a lower symmetry strains the crystal by up to 1.7% and shifts atoms by up to 0.09 Å, which is averaged out in the structure that is given. Before that averaging, Pd has 6 O (2 at 2.00, 2 at 2.13 and 2 at 2.19 Å).", "Without a U, the gap in r²SCAN of a compound with moments on an open d shell can be several times too narrow."]}}